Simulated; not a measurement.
{"formula": "CsHgScF6", "space_group": "P312", "property": "band gap", "method": {"name": "HSE06, without phonons or spin–orbit coupling, but for the values that name the coupling", "program": "dft"}, "notes": ["The change that spin–orbit coupling makes to the gap is from HSE06 made self-consistent with it."], "structure": {"cell": {"a": 5.933, "c": 6.211}, "sites": [["Cs", "1a", 0, 0, 0], ["Hg", "1d", "1/3", "2/3", 0.5], ["Sc", "1f", "2/3", "1/3", 0.5], ["F", "6l", 0.4049, 0.035, 0.3155]], "relaxed_in": "r²SCAN", "starting_structure": "a calculated one from the Alexandria database"}, "values": {"band_gap_eV": 5.43, "gap_type": "direct", "valence_top_at": "Γ", "conduction_bottom_at": "Γ", "least_direct_gap_eV": 5.43, "band_gap_with_spin_orbit_eV": 5.3, "least_direct_gap_with_spin_orbit_eV": 5.3}, "ground_state": {"method": "r²SCAN", "program": "dft", "energy_above_hull_meV_per_atom": 47, "band_gap_eV": 4.04, "band_gap_with_spin_orbit_eV": 3.9, "magnetic_order": "none"}, "notes_on_the_results": {"on_the_method": {"known_error": "In our tests on ten ionic halides to which it gave 4 to 6 eV, HSE06 was 1.1 to 2.6 eV narrower than the measured band gap."}}, "run_times": {"this_property": ["HSE06 single point with band energies, 2 runs (9 atoms): 9 s (3×3×3 k-mesh, bands at 1 k-point) and 34 s (48 k-points, bands at 3 k-points) on 16 vCPUs (Intel Xeon).", "HSE06+SOC single point with band energies (9 atoms, 3×3×3 k-mesh, bands at 1 k-point): 75 s on 16 vCPUs (Intel Xeon).", "Together these used 31 vCPU-minutes."]}}